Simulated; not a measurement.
{"material": "amorphous Ca₀.₆Si₀.₄O₁.₄ on GaN", "family": "amorphous insulators on GaN and silicon carbide", "design": {"channel": "GaN", "host": "Ca", "guest": "Si", "share": 0.4, "nitrogen": 0}, "what": "one cell of amorphous Ca₀.₆Si₀.₄O₁.₄", "formula": "Ca28O66Si19", "method": "Quenched from the melt with the learned potential PET-MAD, which also gave the vibrations, and relaxed with its cell in r²SCAN (our DFT code). The gap with vibrations is from one snapshot, so its difference from the gap at rest is noisy. A gap is at Γ. It passes over one filled level for every 20 anions, and up to as many empty ones that are spread over fewer than ten atoms. The optical permittivity is from r²SCAN in VASP.", "check_against_measurements": {"summary": "Barriers for holes were compared with 18 photoemission values from three groups, mostly of simple oxides on GaN. A change of insulator within one group's values was 0.63 eV off, against 1.03 eV for predicting no change, but among the metal oxides alone it was hardly better than predicting no change. Barriers for electrons failed the same check (1.6 eV off, no better than no change), and oxynitrides, the interface's own dipole and the other properties are unchecked.", "properties": {"barrier for holes": {"bar": "missed, with an error in a change of 0.63 eV, where 0.5 was allowed and predicting no change gives 1.03", "least_change_taken_as_resolved": "0.65 eV"}}, "failed": {"barrier for electrons": "an error in a change of 1.63 eV, against a bar of 0.50 and 1.60 for predicting no change"}}, "known_limit": "Against 12 measured cases on GaN and SiC, ten of this method's conduction edges were within about 0.8 eV, as often high as low. MgO's was about 3 eV too low, and that of an oxide of Al and Ti 1.5 eV too high. So a change in the barrier for electrons between insulators was no better than predicting none.", "caveats": ["By our own rule, a cell is partly crystallised if its cations' strongest Bragg peak is over half a perfect crystal's. Glassy ones have 0.15 to 0.4 of it, and some lie between.", "The hybrid's gaps of these glasses can miss those of real films by about 2 eV either way. Silica's is 9.9 eV against a measured 8.9 (Afanas'ev and Stesmans, 2000), and MgO's barriers on GaN are 2.3 eV for holes and 0.1 for electrons, against a measured 1.2 and 2.8 (Supardan and colleagues, 2019)."], "quench_ps": 14.7, "partly_crystallised": false, "density_g_cm3": 2.603, "optical_permittivity_zz": 2.557, "gap_ev": {"r2scan": 4.166, "hse06": 5.161, "dielectric_dependent_pbe0": 7.183, "dielectric_dependent_pbe0_with_vibrations": 6.812}, "cations": {"Ca": {"anions_around": 5.893, "median_bond_angstrom": 2.378}, "Si": {"anions_around": 4.0, "median_bond_angstrom": 1.629}}, "largest_force_left_ev_angstrom": 0.021, "structure_from_learned_potential": {"lattice_angstrom": [[12.055, 0.0, 0.0], [0.0, 12.055, 0.0], [0.0, 0.0, 12.055]], "sites_fractional": [["O", 0.1504, 0.9259, 0.9844], ["O", 0.5296, 0.3201, 0.4813], ["O", 0.5121, 0.4794, 0.9691], ["Ca", 0.0805, 0.2464, 0.4682], ["O", 0.8338, 0.1851, 0.2417], ["Si", 0.8611, 0.7533, 0.0413], ["Ca", 0.1688, 0.741, 0.961], ["O", 0.4451, 0.6489, 0.3682], ["Si", 0.5439, 0.5182, 0.0919], ["Si", 0.8211, 0.1458, 0.3708], ["Si", 0.1176, 0.4981, 0.078], ["O", 0.2127, 0.3881, 0.5857], ["O", 0.946, 0.2935, 0.7976], ["O", 0.4545, 0.6463, 0.5893], ["O", 0.181, 0.32, 0.7905], ["Si", 0.4333, 0.7272, 0.4788], ["Ca", 0.4545, 0.5982, 0.8411], ["Si", 0.6387, 0.1557, 0.8696], ["O", 0.4188, 0.0048, 0.2464], ["Si", 0.4279, 0.7566, 0.0446], ["O", 0.5196, 0.8256, 0.4639], ["Ca", 0.693, 0.2834, 0.1401], ["Ca", 0.8409, 0.0074, 0.9059], ["Ca", 0.6721, 0.9317, 0.4757], ["O", 0.1416, 0.2012, 0.0078], ["O", 0.7175, 0.2044, 0.4353], ["O", 0.3217, 0.3136, 0.9569], ["O", 0.3328, 0.4675, 0.802], ["Ca", 0.4023, 0.4355, 0.5874], ["O", 0.3437, 0.1005, 0.0223], ["O", 0.5513, 0.1827, 0.2265], ["O", 0.7989, 0.0138, 0.3686], ["Ca", 0.0295, 0.4432, 0.6877], ["O", 0.0989, 0.2795, 0.278], ["O", 0.1353, 0.636, 0.5544], ["O", 0.93, 0.1503, 0.4525], ["Si", 0.8357, 0.9551, 0.6763], ["O", 0.7646, 0.2, 0.8335], ["Ca", 0.4927, 0.341, 0.8433], ["O", 0.9921, 0.3962, 0.5144], ["O", 0.7758, 0.8556, 0.0309], ["Ca", 0.7836, 0.5964, 0.7822], ["O", 0.7976, 0.8749, 0.7782], ["O", 0.8963, 0.8373, 0.2846], ["O", 0.5401, 0.49, 0.7015], ["Si", 0.839, 0.3095, 0.8798], ["Ca", 0.8293, 0.1989, 0.636], ["Ca", 0.8354, 0.5013, 0.0446], ["Ca", 0.0734, 0.154, 0.8143], ["O", 0.6216, 0.9805, 0.2296], ["O", 0.2813, 0.3743, 0.3529], ["O", 0.5374, 0.0659, 0.4256], ["Si", 0.1843, 0.7202, 0.4615], ["O", 0.3677, 0.2624, 0.6679], ["Ca", 0.6191, 0.5747, 0.3463], ["Ca", 0.5201, 0.0536, 0.059], ["O", 0.0021, 0.439, 0.095], ["O", 0.6698, 0.4848, 0.1261], ["Si", 0.8244, 0.7235, 0.2877], ["Si", 0.5783, 0.6068, 0.6423], ["O", 0.608, 0.6859, 0.7509], ["O", 0.1302, 0.6295, 0.1005], ["Si", 0.2504, 0.3992, 0.8786], ["O", 0.7298, 0.3506, 0.584], ["Ca", 0.0623, 0.7472, 0.2448], ["Ca", 0.8309, 0.4932, 0.5049], ["O", 0.6664, 0.5992, 0.5441], ["O", 0.2925, 0.2498, 0.1689], ["O", 0.9874, 0.8098, 0.0472], ["O", 0.2077, 0.4455, 0.1659], ["O", 0.3489, 0.7798, 0.1521], ["Si", 0.0476, 0.9357, 0.0701], ["O", 0.853, 0.6763, 0.1571], ["Ca", 0.2787, 0.9635, 0.1407], ["O", 0.7881, 0.4318, 0.8678], ["Si", 0.532, 0.0638, 0.2923], ["O", 0.851, 0.6638, 0.944], ["O", 0.5604, 0.1796, 0.7659], ["Si", 0.2354, 0.2815, 0.6651], ["O", 0.3056, 0.7707, 0.491], ["O", 0.3521, 0.7139, 0.9424], ["O", 0.8469, 0.2857, 0.013], ["Si", 0.2719, 0.2103, 0.036], ["Ca", 0.9886, 0.2334, 0.1243], ["O", 0.6973, 0.4116, 0.3704], ["O", 0.0921, 0.8144, 0.4362], ["Ca", 0.6453, 0.8395, 0.8802], ["O", 0.0985, 0.9314, 0.1948], ["Ca", 0.5121, 0.1578, 0.589], ["O", 0.1896, 0.6449, 0.347], ["O", 0.502, 0.8628, 0.014], ["O", 0.9085, 0.5766, 0.659], ["O", 0.9548, 0.0316, 0.054], ["O", 0.8788, 0.6409, 0.379], ["Ca", 0.4545, 0.3199, 0.2995], ["Ca", 0.8001, 0.9744, 0.1881], ["Ca", 0.5188, 0.8237, 0.2642], ["Ca", 0.9587, 0.7155, 0.5536], ["O", 0.9257, 0.0442, 0.734], ["Ca", 0.1362, 0.4856, 0.4407], ["O", 0.5952, 0.2247, 0.9773], ["O", 0.7326, 0.0308, 0.6278], ["Si", 0.2147, 0.3329, 0.2439], ["O", 0.1658, 0.4783, 0.9487], ["O", 0.1543, 0.1794, 0.6369], ["O", 0.6927, 0.7412, 0.2984], ["Si", 0.6661, 0.3272, 0.4691], ["Ca", 0.9708, 0.9543, 0.4198], ["O", 0.6524, 0.0282, 0.9112], ["O", 0.4704, 0.475, 0.1974], ["Ca", 0.3249, 0.5976, 0.2294], ["O", 0.5163, 0.6577, 0.0896], ["O", 0.8834, 0.8847, 0.5711]]}, "structure_after_r2scan": {"lattice_angstrom": [[12.434, 0.104, -0.1], [0.104, 12.09, 0.198], [-0.1, 0.198, 11.513]], "sites_fractional": [["O", 0.1316, 0.9577, 0.97], ["O", 0.5268, 0.3067, 0.488], ["O", 0.5102, 0.4968, 0.9469], ["Ca", 0.0723, 0.2422, 0.49], ["O", 0.833, 0.1883, 0.2508], ["Si", 0.8685, 0.7585, 0.0413], ["Ca", 0.1831, 0.7708, 0.957], ["O", 0.4549, 0.6583, 0.3422], ["Si", 0.5384, 0.5307, 0.0759], ["Si", 0.8199, 0.1404, 0.3828], ["Si", 0.1137, 0.5079, 0.0617], ["O", 0.2199, 0.3498, 0.5608], ["O", 0.9561, 0.2695, 0.839], ["O", 0.458, 0.6301, 0.5717], ["O", 0.1751, 0.3204, 0.7857], ["Si", 0.4407, 0.7237, 0.4632], ["Ca", 0.4384, 0.6069, 0.8038], ["Si", 0.6428, 0.1659, 0.8776], ["O", 0.4273, 0.9903, 0.2352], ["Si", 0.4169, 0.7694, 0.0232], ["O", 0.5262, 0.8196, 0.4586], ["Ca", 0.6875, 0.288, 0.1588], ["Ca", 0.837, 0.0096, 0.9129], ["Ca", 0.6654, 0.9362, 0.4717], ["O", 0.14, 0.2095, 0.0315], ["O", 0.7079, 0.1849, 0.4411], ["O", 0.3116, 0.3255, 0.9625], ["O", 0.3252, 0.4682, 0.7859], ["Ca", 0.3911, 0.4237, 0.5725], ["O", 0.3355, 0.1123, 0.0264], ["O", 0.5431, 0.1722, 0.2247], ["O", 0.8113, 0.008, 0.3802], ["Ca", 0.0015, 0.4341, 0.7353], ["O", 0.1119, 0.3118, 0.3018], ["O", 0.1561, 0.6322, 0.5611], ["O", 0.9222, 0.1537, 0.4709], ["Si", 0.8439, 0.941, 0.6843], ["O", 0.7661, 0.208, 0.8485], ["Ca", 0.4841, 0.344, 0.8386], ["O", 0.9942, 0.3929, 0.5458], ["O", 0.776, 0.8542, 0.0416], ["Ca", 0.7862, 0.6204, 0.7767], ["O", 0.7983, 0.8629, 0.7907], ["O", 0.8996, 0.833, 0.2941], ["O", 0.533, 0.4705, 0.6889], ["Si", 0.8447, 0.3104, 0.8958], ["Ca", 0.8181, 0.1855, 0.6443], ["Ca", 0.8346, 0.5084, 0.0471], ["Ca", 0.0821, 0.1306, 0.8407], ["O", 0.6275, 0.975, 0.2613], ["O", 0.3015, 0.4106, 0.3462], ["O", 0.517, 0.0621, 0.4364], ["Si", 0.1963, 0.7152, 0.4576], ["O", 0.3637, 0.2518, 0.6905], ["Ca", 0.6197, 0.5625, 0.3233], ["Ca", 0.5074, 0.0643, 0.0555], ["O", 0.0036, 0.4486, 0.0886], ["O", 0.6639, 0.5176, 0.1159], ["Si", 0.8354, 0.717, 0.2938], ["Si", 0.5796, 0.5825, 0.6263], ["O", 0.6095, 0.666, 0.7318], ["O", 0.1249, 0.6388, 0.078], ["Si", 0.2434, 0.4043, 0.8674], ["O", 0.7337, 0.3444, 0.5701], ["Ca", 0.063, 0.7446, 0.2388], ["Ca", 0.8366, 0.4876, 0.5139], ["O", 0.6627, 0.5726, 0.5232], ["O", 0.2945, 0.2583, 0.1861], ["O", 0.9849, 0.8254, 0.0403], ["O", 0.2084, 0.4529, 0.1488], ["O", 0.3176, 0.7895, 0.1118], ["Si", 0.0405, 0.9494, 0.0693], ["O", 0.8737, 0.6758, 0.1607], ["Ca", 0.2718, 0.9723, 0.1463], ["O", 0.8221, 0.4374, 0.8524], ["Si", 0.5253, 0.0551, 0.2983], ["O", 0.8549, 0.6703, 0.9432], ["O", 0.5732, 0.1867, 0.7619], ["Si", 0.235, 0.2633, 0.6704], ["O", 0.3158, 0.7661, 0.4768], ["O", 0.3592, 0.7399, 0.9019], ["O", 0.8326, 0.3064, 0.0361], ["Si", 0.2673, 0.2224, 0.0483], ["Ca", 0.9878, 0.2534, 0.1364], ["O", 0.6657, 0.3799, 0.3399], ["O", 0.104, 0.8105, 0.4348], ["Ca", 0.6463, 0.8478, 0.8916], ["O", 0.0988, 0.9319, 0.1955], ["Ca", 0.4916, 0.1505, 0.599], ["O", 0.1928, 0.6408, 0.3403], ["O", 0.5009, 0.8701, 0.0173], ["O", 0.9102, 0.5801, 0.6615], ["O", 0.9466, 0.0437, 0.0643], ["O", 0.8939, 0.631, 0.3869], ["Ca", 0.4587, 0.3199, 0.2947], ["Ca", 0.7974, 0.9747, 0.1959], ["Ca", 0.5389, 0.8154, 0.2448], ["Ca", 0.9802, 0.7075, 0.556], ["O", 0.9231, 0.0339, 0.7452], ["Ca", 0.1293, 0.4806, 0.4521], ["O", 0.5913, 0.2338, 0.9826], ["O", 0.742, 0.0139, 0.6293], ["Si", 0.2237, 0.355, 0.2511], ["O", 0.1527, 0.4833, 0.926], ["O", 0.1617, 0.1563, 0.6556], ["O", 0.7066, 0.7274, 0.2942], ["Si", 0.6573, 0.3114, 0.4638], ["Ca", 0.9784, 0.9481, 0.4275], ["O", 0.6548, 0.0367, 0.9234], ["O", 0.4732, 0.4719, 0.1819], ["Ca", 0.3276, 0.5935, 0.2204], ["O", 0.4923, 0.6654, 0.084], ["O", 0.905, 0.8715, 0.5866]]}, "run_times": ["r²SCAN and HSE06 on the channel's crystal in our DFT code (4 atoms): 11 s on 16 vCPUs (Intel Xeon).", "melt, quench and vibrations of the glass with PET-MAD, 6 runs (113 atoms): 1,828 to 2,548 s each on 4 vCPUs (AMD EPYC).", "r²SCAN relaxation of the glass in our DFT code, 6 runs (113 atoms): 233 to 663 s each on 16 vCPUs (AMD EPYC, Intel Xeon).", "levels of the glass in our DFT code, once with HSE06 and twice with dielectric-dependent PBE0, 6 runs (113 atoms): 206 to 513 s each on 16 vCPUs (AMD EPYC, Intel Xeon).", "melt and quench of the insulator on the channel with PET-MAD, 10 runs (297 atoms): 826 to 1,990 s each on 16 vCPUs (AMD EPYC, Intel Xeon).", "r²SCAN relaxation of the stack in our DFT code, 10 runs (387 atoms): 422 to 897 s each on 16 vCPUs (Intel Xeon)."]}